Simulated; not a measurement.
{"formula": "Zr2Ni2AlSb", "space_group": "I-42d", "property": "second-order optical susceptibility", "method": {"name": "r²SCAN perturbation theory to third order, for the electrons at low frequency with the ions held", "program": "The DFT code, with our own scripts for the figures over directions", "known_error": "In our tests on CdTe, ZnGeP₂, GaAs and ZnO, whose gaps in r²SCAN are under 1.5 eV, the largest entries were 1.2, 1.2, 1.35 and 3.2 times those measured with infrared light (ZnO's by Zu et al., arXiv:2304.14532), and a smaller entry was far rougher."}, "notes": ["The response has local fields but no excitons, and keeps r²SCAN's own gap, which is about 0.7 eV on its k-mesh, though a mesh can miss the band edges.", "d is half of χ⁽²⁾, in Voigt's notation with x, y and z along a, b and c. Symmetry, and Kleinman's at low frequency, gives the entries that aren't listed, and all change sign in the inverted crystal.", "A powder's d is Kurtz and Perry's root mean square over orientations, which ignores phase matching. The largest d is a size, without its sign.", "A direction in square brackets is a lattice vector's.", "The values leave out spin–orbit coupling.", "The remaining notes are on the crystal's structure and ground state.", "In an intermetallic compound, boride, carbide or silicide of a transition metal, the gap in r²SCAN can be too wide as well as too narrow."], "structure": {"cell": {"a": 6.022, "c": 12.049}, "sites": [["Zr", "8c", 0, 0, 0.244], ["Ni", "8d", 0.2454, 0.25, 0.125], ["Al", "4a", 0, 0, 0], ["Sb", "4b", 0, 0, 0.5]], "relaxed_in": "r²SCAN", "starting_structure": "a calculated one from the Open Quantum Materials Database"}, "values": {"powder_d_pm_per_V": 340, "largest_d_with_pump_and_harmonic_polarised_alike_pm_per_V": 465, "light_polarised_for_that_d": "along [221]", "d_pm_per_V": {"d14": 403}, "refractive_indices_for_light_polarised": {"across c": 4.486, "along c": 4.495}, "miller_ratio_pm_per_V": 0.048}, "ground_state": {"method": "r²SCAN", "program": "dft", "energy_above_hull_meV_per_atom": 0, "magnetic_order": "none"}, "notes_on_the_results": {"notes": ["Miller's ratio is the powder's d over the cube of the mean linear susceptibility. The run bounds its own numerical error at 0.20 pm/V in an entry of d."]}, "run_times": {"this_property": ["r²SCAN DFPT Raman tensors and χ⁽²⁾ with their ground state (12 atoms, 4×4×4 k-mesh, 7×7×7 k-mesh for the density and further k-points of its own for the field's response): 8.0 min on 16 vCPUs (Intel Xeon)."]}}